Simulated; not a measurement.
{"formula": "Rb3BaNi2F9", "space_group": "P-3m1", "property": "band gap", "method": {"name": "HSE06, without phonons or spin–orbit coupling", "program": "dft", "known_error": "In our tests on 44 magnetic insulators of 3d metals, HSE06 missed the measured gap, mostly an edge of absorption, by 0.7 eV on average, and was usually too wide."}, "notes": ["Excitations within a partly filled d shell can absorb light far below this gap.", "The remaining notes are on the crystal's structure and ground state.", "r²SCAN+U can choose the wrong magnetic order, or give one to a crystal that really has none."], "structure": {"cell": {"a": 5.993, "c": 8.094}, "sites": [["Rb", "1a", 0, 0, 0], ["Rb", "2d", "1/3", "2/3", 0.275], ["Ba", "1b", 0, 0, 0.5], ["Ni", "2d", "1/3", "2/3", 0.8551], ["F", "3e", 0.5, 0, 0], ["F", "6i", 0.1784, 0.8216, 0.7121]], "relaxed_in": "r²SCAN+U (U = 2.4 eV on Ni)", "starting_structure": "a calculated one from the Alexandria database"}, "values": {"band_gap_eV": 6.43, "gap_type": "indirect", "valence_top_at": "L", "conduction_bottom_at": "Γ", "least_direct_gap_eV": 6.46, "least_direct_gap_at": "Γ", "sizes_of_the_largest_moments_within_atomic_spheres_μB": {"Ni": 1.75}}, "ground_state": {"method": "r²SCAN+U", "program": "dft", "energy_above_hull_meV_per_atom": 60, "band_gap_eV": 5.38, "magnetic_order": "antiferromagnetic"}, "run_times": {"this_property": ["HSE06 single point with band energies (15 atoms, 36 k-points, bands at 4 k-points, spin-polarised): 1.7 min on 16 vCPUs (Intel Xeon)."]}}